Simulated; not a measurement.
{"formula": "Mg2Hf2Ir3", "space_group": "R-3m", "property": "electric field gradients and quadrupole couplings", "method": {"name": "r²SCAN", "program": "dft", "known_error": "These runs use's own PAW data, which differ from the ground state's."}, "notes": ["The gradients are for atoms at rest. Vzz is the tensor's principal value of largest size. A coupling is the size of eQVzz/h, for the isotope's tabulated quadrupole moment Q (Stone, IAEA, INDC(NDS)-0833, 2021). A site's number counts its element's sites in the structure's order.", "Spin–orbit coupling is left out, which can move the gradients at and beside Hf and Ir. In our tests it moved some heavy elements' by next to nothing, and Bi's in Bi₂Se₃ by over half."], "caution": "Some of these results are doubtful; see the notes after them.", "values": {"sites": {"Mg": {"Vzz_1e21_V_per_m2": -1.52, "asymmetry": 0.0, "isotope": "25Mg", "quadrupole_coupling_size_MHz": 7.33, "highest_NQR_line_MHz": 2.2}, "Hf": {"Vzz_1e21_V_per_m2": 21.2, "asymmetry": 0.0, "isotope": "177Hf", "quadrupole_coupling_size_MHz": 1726, "highest_NQR_line_MHz": 370}, "Ir1": {"Vzz_1e21_V_per_m2": -5.74, "asymmetry": 0.0, "Vzz_axis": "along c (towards a neighbouring Mg)", "isotope": "191Ir", "quadrupole_coupling_size_MHz": 113, "highest_NQR_line_MHz": 56.7}, "Ir2": {"Vzz_1e21_V_per_m2": 10.7, "asymmetry": 0.0, "Vzz_axis": "along c (along its bonds to Hf and Mg)", "isotope": "191Ir", "quadrupole_coupling_size_MHz": 211, "highest_NQR_line_MHz": 105}}}, "structure": {"cell": {"a": 4.545, "c": 21.415}, "sites": [["Mg", "6c", 0, 0, 0.1312], ["Hf", "6c", 0, 0, 0.3826], ["Ir", "3a", 0, 0, 0], ["Ir", "6c", 0, 0, 0.2575]], "relaxed_in": "r²SCAN", "starting_structure": "a calculated one from the Alexandria database"}, "ground_state": {"method": "r²SCAN", "program": "dft", "energy_above_hull_meV_per_atom": 63, "magnetic_order": "none"}, "notes_on_the_results": {"notes": ["By Löwdin's projections in the DFT code, Ir1's d orbitals hold 8.15 electrons, and dxy + dx²−y² − (dxz + dyz)/2 − dz² is −0.13, with z along the axis of Vzz; Ir2's d orbitals hold 8.30 electrons, and dxy + dx²−y² − (dxz + dyz)/2 − dz² is −0.02, with z along the axis of Vzz. These counts move charge from anions to cations, so they compare only between sites with like neighbours, and to about 0.03 electron. A positive imbalance makes Vzz more positive, but uneven p orbitals, which aren't counted, often outweigh it.", "The gradient at Ir1 and Ir2 is less sure than the known error says.", "At Mg and Hf, a coarser mesh of k-points may change the gradient by up to a quarter, or by 0.04 × 10²¹ V/m² where it is small."]}, "run_times": {"this_property": ["r²SCAN single point with electric field gradients (7 atoms, 4,000 k-points): 80 s on 4 vCPUs (Intel Xeon).", "r²SCAN single point with electric field gradients on a coarser k-mesh as a check (7 atoms, 1,372 k-points): 58 s on 4 vCPUs (Intel Xeon).", "r²SCAN single point (7 atoms, 864 k-points): 18 s on 4 vCPUs (AMD EPYC).", "Together these used 10 vCPU-minutes."]}}